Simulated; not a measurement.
{"formula": "BaFe4Sb2O12", "space_group": "I4/m", "property": "magnetocrystalline anisotropy and orbital moments", "method": {"name": "r²SCAN with spin–orbit coupling, in the projected form, by second variation, without the spins' canting", "program": "dft", "known_error": "On insulators with first-row d³ or high-spin d⁵ ions in our tests, it missed the measured anisotropy by up to 0.35 meV per magnetic atom. On eight of those in the DFT code, second variation missed by up to 0.13 meV, which was half of that crystal's measured value, and gave the wrong sign for one with a tiny anisotropy. r²SCAN has no unique form for spins that can tilt. On 60 random magnets with small cells, in the DFT code but with older PAW data and coarser k-meshes, the spin–orbit part in its multicollinear form, which we trust less, differed from the projected form's by a median of 21%, and had the other sign for 6."}, "notes": ["These values belong to the calculated collinear order, which may well not be the real one, and another order would have others.", "Spin–orbit coupling is added to the collinear state by second variation. In r²SCAN the spin moments within atomic spheres are Fe ±3.84 μB. This calculation leaves out the U, so its moments and gap differ from the ground state's. Without spin–orbit coupling, and on a rough k-mesh, the gap is about 1.6 eV.", "The anisotropy is for 0 K, and includes the dipolar energy. We haven't tested the orbital moments against measurements.", "The remaining notes are on the crystal's structure and ground state.", "In our tests on oxides, the gap in r²SCAN with a U missed measured ones by 0.5 eV on average, and was about as often too wide as too narrow.", "r²SCAN+U can choose the wrong magnetic order, or give one to a crystal that really has none."], "caution": "Some of these results are doubtful; see the notes after them.", "values": {"anisotropy_constant_MJ_per_m3": 0.18, "anisotropy_energy_meV_per_magnetic_atom": 0.066, "easy_axis": "c", "direction_is_clear_of_the_known_error": false, "orbital_moments_μB": {"spins along c": {"Fe": 0.016}, "spins along a": {"Fe": 0.015}}}, "structure": {"cell": {"a": 10.194, "c": 9.174}, "sites": [["Ba", "4e", 0, 0, 0.2219], ["Fe", "16i", 0.1482, 0.3374, 0.1657], ["Sb", "8h", 0.1684, 0.652, 0], ["O", "8h", 0.1535, 0.1965, 0], ["O", "8h", 0.1585, 0.4609, 0], ["O", "16i", 0.0427, 0.67, 0.165], ["O", "16i", 0.1523, 0.2011, 0.3371]], "relaxed_in": "r²SCAN+U (U = 2.5 eV on Fe)", "starting_structure": "a guess, made by putting other elements into another crystal's structure, and relaxing or resizing it with learned potentials"}, "ground_state": {"method": "r²SCAN+U", "program": "dft", "energy_above_hull_meV_per_atom": 11, "magnetic_order": "antiferromagnetic"}, "notes_on_the_results": {"notes": ["In the calculated order, spins are opposed in all of the Fe–Fe pairs at 3.04 Å and in all at 3.14 Å. The real crystal's pattern can be another.", "The easy axis comes out as c. Spins at right angles to it, along a, cost 0.066 meV per magnetic atom more, so K = 0.177 MJ/m³, to within about 0.001 from the k-points and their smearing. In our tests on insulators semilocal functionals have missed by as much as this K, so which direction is easiest is in some doubt.", "In meV per magnetic atom, the energy along a less that along c is made of +0.095 from spin–orbit coupling in second variation and −0.029 from the dipolar fields between the atoms (without a sample's shape). Half the change in each element's spin–orbit energy is Ba −0.003, Fe +0.073, Sb +0.022, O +0.002. That splits what two elements cause together equally between them, and would add up to the first part if second order were exact.", "Orbital moments are means over a site's atoms, projected on orthogonalised (Löwdin) atomic orbitals, in second variation, and positive where parallel to the atom's spin.", "The dipolar part is summed over the spin density of the run without spin–orbit coupling. It leaves out each atom's field on itself, taking an atom to be all the points that lie nearest to it. With touching spheres as the atoms, it would be −0.033 meV per magnetic atom, in place of −0.029.", "In its projected form, r²SCAN sees the spin density only along the direction that is being tested, so a tilt of the spins away from that direction has no exchange field. Symmetry lets the spins cant when they lie along some of these directions. The projected form leaves out the energy of that canting, which can exceed the whole anisotropy, and reverse its sign. Second variation in the multicollinear form, which includes canting but can also give an ion a false anisotropy, above all one of spin ½, would make the whole energy along a less that along c +0.189 meV per magnetic atom, in place of +0.066.", "The finest k-mesh has 216 points, with a smearing of 0.05 eV. The directions are compared by their free energies at that smearing. The PAW data and the cutoff, of 594 eV, are the defaults of the DFT code."]}, "run_times": {"this_property": ["r²SCAN single point (38 atoms, 3×3×3 k-mesh, spin-polarised): 22 s on 8 vCPUs (Intel Xeon).", "NumPy and SciPy, dipolar sum over the spin density: 31 s on 8 vCPUs (Intel Xeon).", "r²SCAN single point with force-theorem magnetic anisotropy, continued from the converged state, 2 runs (38 atoms, 3×3×3 k-mesh, 6×6×6 k-mesh for the non-self-consistent bands, spin-polarised): 3.4 to 4.0 min each on 8 vCPUs (Intel Xeon).", "Together these used 66 vCPU-minutes."]}}